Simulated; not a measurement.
{"material": "amorphous SiO₂/largely crystalline HfO₂ with an oxide layer of 75% Ba and 25% Mg", "family": "dipole layers between amorphous silica and largely crystalline hafnia", "design": {"dopant": "Ba", "codopant": "Mg", "share": 25}, "added_cations_1e14_per_cm2": {"Ba": 5.44, "Mg": 1.81}, "method": "Learned potentials made this structure. NEP89 quenched the two films, and PET-MAD relaxed them, and then, with every mass set to 25 u, melted the middle of the stack at 5000 K, held it at 3200 K for 4.5 ps, cooled it to 1400 K in 9 ps and then to 100 K, and relaxed it. r²SCAN at 500 eV (PAW, Γ point, dipole correction) then relaxed it for up to 12 steps, towards 0.12 eV/Å. Atoms tagged 0 stayed where the potentials put them, and those tagged 2 moved as one body. The undoped stacks' and crystalline oxides' values were calculated beforehand in the DFT code, with the same PAW files. A threshold shift is the vacuum step of a blank, which is the same stack with a layer of HfO₂, less this stack's.", "check_against_measurements": "This method missed its check: for six elements, differences between mean shifts were 0.32 V off, where 0.25 was allowed and predicting no change gives 0.44. That supports a large change's direction, and not its size. The other quantities are unchecked. No measured shift was compared for Ba.", "limits": "There is no silicon channel, gate metal or fixed charge, and the layer was put at the interface by hand. The potentials have no explicit long-range electrostatics. PET-MAD's energies favour large dipoles more than r²SCAN's do, so it probably exaggerates differences between layers. The slab's free faces can set its gap. The melt's height is fixed by an assumed volume for each oxide, which the added thickness mostly repeats.", "note": "This is one small glass. Its step scatters from glass to glass by 0.6 to 1.2 V, depending on the layer, so only the mean of many is a prediction. A state's shares are as the DFT code divides it among the atoms, and another division would give other shares.", "zero_of_the_shifts": "The blank only adds HfO₂ to HfO₂, which should shift nothing, yet its vacuum step lies 0.26 ± 0.05 V from that of the stack with no layer, for an unknown cause. So the zero of these shifts is unsure by about that much, and those from the blank were mostly more negative than the measured ones.", "threshold_shift_of_all_cells_V": {"mean": -1.314, "standard_error": 0.082, "cells": 126, "mean_from_the_stack_with_no_layer": -1.048}, "r2SCAN": {"vacuum_step_hafnia_less_silica_eV": -0.404, "slab_gap_eV": 4.036, "highest_filled_state_shares": {"O": 0.94, "Si": 0.0, "Hf": 0.05, "Ba": 0.01, "Mg": 0.0}, "lowest_empty_state_shares": {"O": 0.67, "Si": 0.14, "Hf": 0.03, "Ba": 0.13, "Mg": 0.03}, "threshold_shift_V": -0.979, "largest_force_left_eV_per_angstrom": 0.102, "dopants": {"Ba": {"effective_coordination_number": 4.95, "oxygen_bond_angstrom": 2.69, "share_of_its_oxygens_on_Si": 0.41, "share_of_its_oxygens_on_Hf": 0.68}, "Mg": {"effective_coordination_number": 4.12, "oxygen_bond_angstrom": 2.002, "share_of_its_oxygens_on_Si": 0.62, "share_of_its_oxygens_on_Hf": 0.38}}, "Si_O_Si_bridges": 43, "oxygens_on_one_Si": 10, "O_O_bonds": 0}, "structure_from_the_learned_potentials": {"cell_angstrom": [10.5, 10.5, 29.0], "elements": "O O O O O O O O Si O Si O O O Si O Si O O Si O Si O O Si Si Si O O O Si O O O Si O Si O O O Si O O O O O O O O Si Si Si Si O Si O O O O Si O O Si O Si O Si O O O Si Si Hf O O Hf Hf O O O O Hf O O O O O Hf O Hf O O O O Hf O O Hf O Hf O Hf O O O O O O Hf O O O O Hf Hf Hf O Hf O O Hf O O O Hf O Hf O O O Hf Hf O O Hf O Hf O O O Hf O Hf O Ba O O Ba Ba O Ba O Mg O O O O Mg Ba Ba", "tags": "0010101011011011001010000001111001010101011010001010001011110011101010112121222212122121111211212112121222112222121121221121221221221121111212111111111111111111", "positions_angstrom": [[5.346, 7.885, 5.359], [6.791, 5.822, 5.76], [8.256, 9.561, 9.984], [0.037, 2.566, 6.575], [6.245, 5.479, 12.203], [3.437, 4.273, 7.994], [8.933, 4.991, 12.117], [1.665, 0.792, 5.607], [2.773, 7.329, 10.242], [9.188, 0.52, 12.418], [1.586, 2.216, 6.369], [7.378, 5.006, 9.897], [10.152, 2.795, 11.481], [2.336, 8.826, 7.105], [7.483, 0.407, 9.392], [2.135, 3.403, 10.157], [7.77, 0.373, 6.208], [4.191, 5.452, 5.735], [5.63, 3.483, 13.754], [1.474, 7.513, 7.582], [5.151, 1.751, 11.849], [8.383, 5.905, 6.029], [7.542, 0.557, 7.803], [5.347, 9.317, 7.555], [9.937, 8.491, 5.819], [5.214, 8.133, 8.67], [2.143, 9.734, 5.744], [1.097, 4.985, 11.816], [0.345, 8.408, 13.569], [3.865, 8.255, 9.514], [8.844, 1.837, 11.601], [5.153, 6.782, 7.755], [8.458, 3.424, 7.894], [3.646, 4.42, 12.355], [2.932, 2.97, 8.809], [5.938, 0.322, 9.882], [5.375, 6.476, 6.158], [8.18, 7.178, 11.278], [8.534, 5.994, 7.654], [3.195, 5.772, 10.241], [9.028, 3.075, 6.396], [6.429, 1.031, 14.056], [9.911, 4.787, 9.672], [8.937, 9.77, 5.908], [6.811, 9.16, 12.245], [9.098, 7.178, 5.282], [3.725, 9.862, 5.303], [1.899, 6.135, 6.802], [8.342, 1.594, 10.069], [8.52, 4.809, 8.764], [7.62, 5.65, 11.382], [2.922, 4.879, 6.563], [5.168, 9.394, 5.927], [10.449, 7.977, 7.273], [10.335, 8.944, 14.989], [0.84, 8.941, 5.04], [6.314, 7.952, 9.799], [7.629, 2.648, 12.309], [0.793, 10.174, 15.536], [2.57, 4.616, 11.164], [6.382, 10.398, 5.494], [2.355, 1.893, 7.755], [7.358, 8.52, 10.888], [4.273, 2.256, 9.39], [6.224, 2.202, 12.937], [8.192, 1.866, 5.7], [4.572, 1.08, 10.462], [2.261, 3.598, 5.771], [1.486, 7.436, 9.213], [8.988, 4.465, 5.544], [10.178, 4.396, 11.236], [5.021, 4.909, 13.172], [3.919, 2.442, 23.535], [8.784, 9.405, 15.077], [2.63, 4.195, 23.905], [5.464, 0.828, 18.64], [1.253, 4.194, 22.435], [0.131, 9.444, 22.139], [7.911, 5.937, 21.944], [7.905, 9.439, 21.944], [4.987, 3.443, 16.433], [3.915, 9.442, 23.536], [6.592, 4.248, 20.209], [5.384, 5.943, 22.137], [5.069, 7.692, 23.956], [4.018, 2.77, 18.715], [2.657, 9.442, 21.952], [5.564, 4.134, 18.264], [4.16, 5.472, 18.569], [8.075, 2.512, 19.904], [6.613, 9.693, 18.361], [7.875, 7.691, 23.896], [9.487, 9.084, 18.59], [3.894, 7.832, 19.784], [1.252, 7.695, 22.437], [1.289, 7.74, 20.233], [2.624, 0.692, 23.907], [0.386, 7.826, 18.122], [2.102, 9.063, 17.898], [3.921, 5.942, 23.533], [1.379, 0.546, 20.369], [6.504, 4.194, 22.43], [3.438, 8.719, 15.29], [10.316, 7.695, 23.96], [5.071, 4.193, 23.958], [2.627, 7.695, 23.908], [0.65, 2.719, 18.65], [1.86, 4.236, 20.296], [9.164, 9.442, 23.528], [2.661, 5.946, 21.952], [0.133, 2.445, 22.139], [5.38, 9.444, 22.14], [9.398, 3.986, 16.633], [9.166, 2.443, 23.529], [2.718, 10.303, 16.224], [2.656, 9.395, 19.87], [5.067, 0.694, 23.96], [3.016, 2.889, 16.695], [7.874, 0.695, 23.893], [10.314, 0.693, 23.957], [0.166, 4.496, 18.015], [9.181, 4.171, 19.655], [7.877, 4.196, 23.906], [7.218, 7.68, 20.218], [6.497, 0.694, 22.428], [7.908, 2.451, 21.945], [7.992, 9.617, 19.775], [0.136, 5.945, 22.144], [10.318, 4.192, 23.959], [9.451, 6.338, 18.365], [1.25, 0.694, 22.435], [9.165, 5.941, 23.531], [6.82, 2.379, 18.265], [6.843, 5.695, 17.91], [6.5, 7.694, 22.427], [3.912, 0.427, 19.776], [2.741, 6.092, 19.809], [6.674, 0.784, 20.381], [4.778, 0.315, 16.825], [2.659, 2.44, 21.953], [7.932, 5.867, 19.654], [5.381, 2.444, 22.139], [2.267, 2.217, 19.708], [9.068, 0.913, 19.534], [5.048, 7.787, 17.449], [2.472, 7.822, 11.719], [1.676, 4.23, 16.391], [8.322, 5.919, 15.758], [4.317, 9.285, 12.904], [3.235, 1.578, 15.167], [9.784, 1.16, 17.068], [3.35, 0.176, 10.899], [5.249, 1.713, 15.466], [4.653, 5.993, 14.251], [2.245, 1.272, 17.621], [0.063, 7.68, 16.083], [1.526, 6.112, 18.204], [7.86, 10.162, 13.585], [0.61, 9.587, 11.313], [2.088, 6.475, 14.489]]}, "structure_after_r2SCAN": {"cell_angstrom": [10.5, 10.5, 29.0], "elements": "O O O O O O O O Si O Si O O O Si O Si O O Si O Si O O Si Si Si O O O Si O O O Si O Si O O O Si O O O O O O O O Si Si Si Si O Si O O O O Si O O Si O Si O Si O O O Si Si Hf O O Hf Hf O O O O Hf O O O O O Hf O Hf O O O O Hf O O Hf O Hf O Hf O O O O O O Hf O O O O Hf Hf Hf O Hf O O Hf O O O Hf O Hf O O O Hf Hf O O Hf O Hf O O O Hf O Hf O Ba O O Ba Ba O Ba O Mg O O O O Mg Ba Ba", "tags": "0010101011011011001010000001111001010101011010001010001011110011101010112121222212122121111211212112121222112222121121221121221221221121111212111111111111111111", "positions_angstrom": [[5.346, 7.885, 5.359], [6.791, 5.822, 5.76], [8.288, 9.65, 9.972], [0.037, 2.566, 6.575], [6.232, 5.575, 12.158], [3.437, 4.273, 7.994], [8.93, 5.055, 12.078], [1.665, 0.792, 5.607], [2.745, 7.37, 10.243], [9.105, 0.586, 12.434], [1.586, 2.216, 6.369], [7.374, 5.018, 9.885], [10.142, 2.833, 11.478], [2.336, 8.826, 7.105], [7.474, 0.474, 9.407], [2.154, 3.429, 10.161], [7.77, 0.373, 6.208], [4.191, 5.452, 5.735], [5.589, 3.672, 13.779], [1.474, 7.513, 7.582], [5.302, 2.152, 11.664], [8.383, 5.905, 6.029], [7.542, 0.557, 7.803], [5.347, 9.317, 7.555], [9.937, 8.491, 5.819], [5.214, 8.133, 8.67], [2.143, 9.734, 5.744], [1.085, 5.029, 11.789], [0.07, 8.395, 13.468], [3.885, 8.276, 9.55], [8.798, 1.928, 11.649], [5.153, 6.782, 7.755], [8.458, 3.424, 7.894], [3.616, 4.484, 12.366], [2.932, 2.97, 8.809], [5.938, 0.344, 9.894], [5.375, 6.476, 6.158], [8.192, 7.23, 11.226], [8.534, 5.994, 7.654], [3.207, 5.82, 10.253], [9.028, 3.075, 6.396], [6.173, 1.159, 13.995], [9.919, 4.792, 9.646], [8.937, 9.77, 5.908], [6.762, 9.197, 12.155], [9.098, 7.178, 5.282], [3.725, 9.862, 5.303], [1.899, 6.135, 6.802], [8.22, 1.716, 10.134], [8.52, 4.809, 8.764], [7.621, 5.716, 11.346], [2.922, 4.879, 6.563], [5.168, 9.394, 5.927], [10.449, 7.977, 7.273], [9.982, 8.977, 14.842], [0.84, 8.941, 5.04], [6.382, 7.985, 9.718], [7.706, 2.774, 12.504], [0.353, 10.306, 15.29], [2.56, 4.662, 11.159], [6.382, 10.398, 5.494], [2.355, 1.893, 7.755], [7.391, 8.578, 10.829], [4.228, 2.185, 9.355], [6.205, 2.404, 12.946], [8.192, 1.866, 5.7], [4.648, 1.156, 10.538], [2.261, 3.598, 5.771], [1.491, 7.434, 9.194], [8.988, 4.465, 5.544], [10.169, 4.436, 11.221], [4.974, 5.07, 13.125], [3.338, 2.687, 23.356], [8.401, 9.316, 14.909], [2.049, 4.44, 23.726], [4.925, 1.102, 18.459], [0.672, 4.439, 22.257], [-0.45, 9.689, 21.96], [7.33, 6.182, 21.766], [7.325, 9.684, 21.765], [4.421, 3.704, 16.211], [3.335, 9.687, 23.357], [6.035, 4.482, 20.022], [4.803, 6.188, 21.959], [4.489, 7.937, 23.778], [3.477, 2.995, 18.502], [2.076, 9.687, 21.774], [5.027, 4.368, 18.048], [3.658, 5.709, 18.461], [7.515, 2.751, 19.727], [6.113, 9.986, 18.162], [7.294, 7.936, 23.718], [8.939, 9.318, 18.375], [3.331, 8.077, 19.664], [0.672, 7.94, 22.258], [0.721, 7.99, 20.054], [2.044, 0.937, 23.728], [-0.123, 8.045, 18.021], [1.565, 9.304, 17.738], [3.34, 6.187, 23.354], [0.824, 0.792, 20.185], [5.924, 4.439, 22.252], [3.054, 8.848, 15.237], [9.735, 7.94, 23.782], [4.491, 4.438, 23.779], [2.046, 7.94, 23.73], [0.116, 2.924, 18.47], [1.303, 4.469, 20.109], [8.583, 9.687, 23.349], [2.08, 6.191, 21.773], [-0.447, 2.69, 21.96], [4.799, 9.689, 21.962], [8.898, 4.242, 16.503], [8.585, 2.688, 23.35], [2.253, 10.476, 16.044], [2.108, 9.656, 19.703], [4.486, 0.938, 23.781], [2.489, 3.051, 16.487], [7.293, 0.94, 23.714], [9.733, 0.938, 23.778], [-0.363, 4.725, 17.892], [8.641, 4.396, 19.508], [7.296, 4.441, 23.727], [6.655, 7.921, 19.996], [5.916, 0.939, 22.249], [7.327, 2.696, 21.766], [7.458, 9.864, 19.587], [-0.444, 6.19, 21.965], [9.738, 4.437, 23.78], [8.931, 6.574, 18.253], [0.67, 0.939, 22.256], [8.585, 6.186, 23.352], [6.274, 2.636, 18.073], [6.328, 5.916, 17.726], [5.919, 7.939, 22.248], [3.363, 0.677, 19.586], [2.206, 6.324, 19.65], [6.114, 1.032, 20.198], [4.262, 0.593, 16.643], [2.078, 2.685, 21.775], [7.382, 6.092, 19.493], [4.8, 2.689, 21.961], [1.73, 2.452, 19.529], [8.515, 1.158, 19.348], [4.612, 8.016, 17.439], [2.399, 7.864, 11.706], [1.187, 4.428, 16.222], [7.853, 6.222, 15.611], [4.352, 8.962, 13.008], [2.73, 1.756, 14.944], [9.363, 1.318, 16.919], [3.519, 0.248, 11.185], [4.761, 1.938, 15.233], [4.604, 6.26, 14.092], [1.692, 1.452, 17.406], [-0.284, 7.776, 15.974], [1.02, 6.326, 18.04], [7.651, 10.295, 13.481], [0.811, 9.92, 11.571], [1.754, 6.549, 14.5]]}, "run_times": ["melt and quench of 2 cells with the learned potential PET-MAD, 64 runs (160 atoms): 1,938 to 5,224 s each on 4 vCPUs (AMD EPYC, Intel Xeon).", "r²SCAN relaxation, 127 runs (160 atoms): 118 to 1,087 s each on 16 vCPUs (AMD EPYC, Intel Xeon).", "HSE06 single point, 4 runs (160 atoms): 480 to 941 s each on 16 vCPUs (AMD EPYC, Intel Xeon)."]}